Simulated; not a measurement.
{"formula": "Li3Ce2PuS6", "space_group": "C2/m", "property": "electric field gradients and quadrupole couplings", "method": {"name": "r²SCAN", "program": "dft", "known_error": "In our tests on 74 crystals, none a known magnet or with a U, 83 quadrupole couplings lay typically 10% from the measured ones, but small ones can be far off, and in four salts with nearly degenerate d orbitals Fe's Mössbauer splittings were mostly 1.6 to 3 times too large."}, "notes": ["The gradients are for atoms at rest. Vzz is the tensor's principal value of largest size. A coupling is the size of eQVzz/h, for the isotope's tabulated quadrupole moment Q (Stone, IAEA, INDC(NDS)-0833, 2021). A site's number counts its element's sites in the structure's order.", "Spin–orbit coupling is left out, which can move the gradients at and beside Ce and Pu. In our tests it moved some heavy elements' by next to nothing, and Bi's in Bi₂Se₃ by over half.", "The gradients are those of the magnetic state, whose order, uneven filling of the orbitals or slight distortion can give a site a gradient or an asymmetry that the structure's symmetry forbids. Where it makes a site's atoms differ, the largest is given. An NQR line leaves out the hyperfine field of that order, which would split it.", "The remaining notes are on the crystal's structure and ground state.", "r²SCAN leaves the 4f electron of trivalent Ce at the Fermi level, which can make an insulator a metal. A partly filled 4f shell has several states in r²SCAN, and a calculation can end in one that is up to 0.1 eV per atom above the lowest.", "A partly filled 5f shell has several states in r²SCAN, and a calculation can end in one that is up to 0.1 eV per atom above the lowest, with another gap and another ranking of the magnetic orders.", "r²SCAN puts the filled 5f levels of plutonium too high and the empty ones too low, so the real gap may be much wider than r²SCAN's.", "r²SCAN can choose the wrong magnetic order, or give one to a crystal that really has none."], "caution": "The crystal's structure or ground state is in some doubt; see the notes after the results.", "structure": {"cell": {"a": 7.042, "b": 12.265, "c": 6.611, "beta": 110.69}, "sites": [["Li", "2a", 0, 0, 0], ["Li", "4g", 0, 0.3417, 0], ["Ce", "4h", 0, 0.1673, 0.5], ["Pu", "2d", 0, 0.5, 0.5], ["S", "4i", 0.2553, 0, 0.7538], ["S", "8j", 0.2522, 0.1641, 0.2455]], "relaxed_in": "r²SCAN", "starting_structure": "a calculated one from the Alexandria database"}, "values": {"sites": {"Li1": {"Vzz_1e21_V_per_m2": 0.036, "asymmetry": 0.23, "Vzz_axis": "at 66° to its shortest bond (to S)", "isotope": "7Li", "quadrupole_coupling_size_MHz": 0.035, "highest_NQR_line_MHz": 0.018}, "Li2": {"Vzz_1e21_V_per_m2": 0.031, "asymmetry": 0.6, "Vzz_axis": "at 51° to its shortest bond (to S)", "isotope": "7Li", "quadrupole_coupling_size_MHz": 0.03, "highest_NQR_line_MHz": 0.016}, "Ce": {"Vzz_1e21_V_per_m2": null}, "Pu": {"Vzz_1e21_V_per_m2": null}, "S1": {"Vzz_1e21_V_per_m2": 0.58, "asymmetry": 0.39, "isotope": "33S", "quadrupole_coupling_size_MHz": 0.977, "highest_NQR_line_MHz": 0.501}, "S2": {"Vzz_1e21_V_per_m2": 0.32, "asymmetry": 0.67, "isotope": "33S", "quadrupole_coupling_size_MHz": 0.545, "highest_NQR_line_MHz": 0.292}}}, "ground_state": {"method": "r²SCAN", "program": "dft", "energy_above_hull_meV_per_atom": 30, "magnetic_order": "ferromagnetic", "kind_of_order_is_decided_in_this_method": false}, "notes_on_the_results": {"notes": ["In 10²¹ V/m², Vzz comes out as +3.93 (asymmetry 0.05) at Ce and +11.9 (asymmetry 0.11) at Pu. That isn't given as a value, since the f shell may be partly filled, and this calculation can't be relied on for which of its orbitals are filled.", "The remaining notes are on the crystal's structure and ground state.", "The ground state's moments on plutonium are the spins alone, without the orbital moments that spin–orbit coupling brings. The real moments on plutonium, and their order, may be quite different, or they may vanish.", "The magnetic order is undecided, since the states that were compared may fill their orbitals differently."]}, "run_times": {"this_property": ["r²SCAN single point with electric field gradients (12 atoms, 135 k-points, spin-polarised): 63 s on 16 vCPUs (AMD EPYC)."]}}